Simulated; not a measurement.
{"formula": "YCrTiO6", "space_group": "Cc", "property": "magnetic ordering temperature, exchange couplings and magnons", "method": {"name": "r²SCAN+U (U = 1 eV on Cr and 1.4 eV on Ti) fit to collinear orders' energies, with a classical Monte Carlo", "program": "The DFT code and UppASD 6.0.2", "known_error": "On oxides and fluorides with a U it was mostly too low, and came within a quarter of the measured ordering temperature for 7 of 9 in our first test but only 1 of 11 in a second, where it gave 0.1 to 2 times the measured one, and it was far too high for a ferromagnetic iodide."}, "notes": ["The couplings are from the energies of collinear orders, with the relaxed crystal held. 15 runs were made, in cells of up to 36 atoms. The k-meshes have 48 to 108 points.", "The Curie–Weiss temperature is much rougher than an ordering temperature, and can have the wrong sign where couplings compete.", "A coupling's neighbours are the number of such pairs that an atom of its first site has, on average.", "With the same couplings, quantum spins S would have mean-field and Curie–Weiss temperatures (S + 1)/S times as large as these classical ones.", "With a U the couplings and magnons may still be too strong. Classical spins order too low, which can hide that in the temperature.", "The remaining notes are on the crystal's structure and ground state.", "r²SCAN+U can choose the wrong magnetic order, or give one to a crystal that really has none.", "With a U, an order of the d orbitals can distort a crystal far more than it really does."], "values": {"curie_temperature_K": 37, "mean_field_temperature_K": 49, "curie_weiss_temperature_K": 49, "model_keeps_the_order": true, "magnon_bandwidth_meV": 37, "spin_wave_stiffness_meV_Å2": 108, "exchange_stiffness_pJ_per_m": 0.41, "mean_spins_with_what_they_induce_μB": {"Cr": 1.0}, "chief_couplings": [{"pair": "Cr–Cr", "distance_Å": 5.0, "neighbours": 2, "J_meV": 1.99}, {"pair": "Cr–Cr", "distance_Å": 5.0, "neighbours": 2, "J_meV": 1.85}, {"pair": "Cr–Cr", "distance_Å": 5.0, "neighbours": 2, "J_meV": 0.93}, {"pair": "Cr–Cr", "distance_Å": 5.6, "neighbours": 2, "J_meV": 0.68}, {"pair": "Cr–Cr", "distance_Å": 5.66, "neighbours": 2, "J_meV": 0.32}, {"pair": "Cr–Cr", "distance_Å": 5.7, "neighbours": 2, "J_meV": 0.24}, {"pair": "Cr–Cr", "distance_Å": 7.48, "neighbours": 2, "J_meV": 0.26}]}, "structure": {"cell": {"a": 5.006, "b": 8.667, "c": 9.716, "beta": 90.59}, "sites": [["Y", "4a", 0, 0.0046, 0], ["Cr", "4a", 0.0048, 0.3388, 0.2613], ["Ti", "4a", 0.0106, 0.326, 0.7272], ["O", "4a", 0.1518, 0.4982, 0.1383], ["O", "4a", 0.188, 0.1897, 0.1336], ["O", "4a", 0.2091, 0.1754, 0.6366], ["O", "4a", 0.3295, 0.3168, 0.354], ["O", "4a", 0.351, 0.3166, 0.8502], ["O", "4a", 0.386, 0.0101, 0.8541]], "relaxed_in": "r²SCAN+U (U = 1 eV on Cr and 1.4 eV on Ti)", "starting_structure": "a calculated one from the Open Quantum Materials Database"}, "ground_state": {"method": "r²SCAN+U", "program": "dft", "energy_above_hull_meV_per_atom": 106, "magnetic_order": "ferromagnetic"}, "notes_on_the_results": {"notes": ["They are fitted to E = −Σ J e·e over pairs of unit vectors, so a positive J favours parallel spins. There are 7 couplings, out to 7.5 Å, which take in those of longer bonds. The fit misses the energies by 0.00 meV per spin, where those energies span 8.6 meV per spin.", "All of one atom's couplings add up to: Cr +12.6 meV.", "In the model this order is stable against every small turn, so no spiral, canting or other order lies lower.", "The magnons are from linear spin-wave theory without anisotropy. Their stiffness is the geometric mean of three principal values that run from 68 to 150 meV Å².", "The remaining notes are on the crystal's structure and ground state.", "The crystal's relaxation began in space group P-31c with 18 atoms in the primitive cell, and didn't keep that symmetry.", "In our tests on oxides of tetravalent or pentavalent Cr, so narrow a gap in r²SCAN with a U was typically a quarter of HSE06's. So it may be several times too narrow, though the only one that we could set against measurement was too wide."]}, "run_times": {"this_property": ["r²SCAN+U single point, 15 runs (spin-polarised): from 16 s (18 atoms, 108 k-points) to 53 s (36 atoms, 54 k-points) on 16 vCPUs (AMD EPYC), summing to 9.8 min.", "UppASD, classical Heisenberg Monte Carlo temperature scan with the model's ground state and spin waves (2 spins and 14 couplings per cell, supercells of some thousands of spins): 21 s on 16 vCPUs (AMD EPYC).", "Together these used 2.7 vCPU-hours."]}}